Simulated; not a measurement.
{"material": "amorphous Ti₁O₁.₂₂N₀.₅₂ on GaN", "family": "amorphous insulators on GaN and silicon carbide", "design": {"channel": "GaN", "host": "Ti", "guest": null, "share": 0.1, "nitrogen": 0.3}, "what": "band alignment of amorphous Ti₁O₁.₂₂N₀.₅₂ on GaN(0001)", "method": "The line-up is the mean of 9 stacks in r²SCAN, and the insulator's edges are the median of 6 vibrating cells in dielectric-dependent PBE0. All were quenched with the learned potential PET-MAD. The channel's edges are HSE06's, with spin–orbit coupling. The code is our DFT code, but for the channel's lattice and spin–orbit shift and the permittivity, which are VASP's. The interfaces are abrupt, with no interlayer. A stack has a gap if r²SCAN gives it over 0.3 eV at its one k-point. The others are averaged in, and the barriers are unsound if they are the majority. VASP is version 6.6.1, in our patched build r9 for the channel, and our patched build r10 for the permittivity. Stacks and cells of the glass are tested by their structures, with limits of our own, and those that fail are left out of the means. A stack fails if no chain of bonds leads through its insulator, if it holds a molecule of N₂, or if it partly crystallised. A cell of the glass fails for either of the last two reasons, and also counts as partly crystallised if neighbouring cations' bond-order vectors q₆ overlap by over 0.5 on average. One with a bond between two anions is also run in r²SCAN on 2×2×2 k-points, and fails unless it has a gap of at least 0.5 eV there. Any that fail several tests are counted under only one. The method's own check against measurements was made without these tests. In 1 of the 6 cells of the glass that count, the conduction edge passes over a different number of empty levels in the snapshot than at rest, so its shift with the vibrations is partly a change of level. PET-MAD gives forces in two ways, as the gradient of its energy and by a quicker direct prediction, which needn't agree with it. The glass alone was quenched with the gradient. The stacks, and the glasses in the method's own check against measurements, were quenched with the direct forces. On average, the middles of the stacks' films are 91% as dense as the glass. The optical permittivity is from r²SCAN in VASP.", "check_against_measurements": {"summary": "Barriers for holes were compared with 18 photoemission values from three groups, mostly of simple oxides on GaN. A change of insulator within one group's values was 0.63 eV off, against 1.03 eV for predicting no change, but among the metal oxides alone it was hardly better than predicting no change. Barriers for electrons failed the same check (1.6 eV off, no better than no change), and oxynitrides, the interface's own dipole and the other properties are unchecked.", "properties": {"barrier for holes": {"bar": "missed, with an error in a change of 0.63 eV, where 0.5 was allowed and predicting no change gives 1.03", "least_change_taken_as_resolved": "0.65 eV"}}, "failed": {"barrier for electrons": "an error in a change of 1.63 eV, against a bar of 0.50 and 1.60 for predicting no change"}}, "known_limit": "Against 12 measured cases on GaN and SiC, ten of this method's conduction edges were within about 0.8 eV, as often high as low. MgO's was about 3 eV too low, and that of an oxide of Al and Ti 1.5 eV too high. So a change in the barrier for electrons between insulators was no better than predicting none.", "caveats": ["By our own rule, a cell is partly crystallised if its cations' strongest Bragg peak is over half a perfect crystal's. Glassy ones have 0.15 to 0.4 of it, and some lie between.", "The hybrid's gaps of these glasses can miss those of real films by about 2 eV either way. Silica's is 9.9 eV against a measured 8.9 (Afanas'ev and Stesmans, 2000), and MgO's barriers on GaN are 2.3 eV for holes and 0.1 for electrons, against a measured 1.2 and 2.8 (Supardan and colleagues, 2019)."], "against_photoemission": "This very pair wasn't compared. In the check's TiO₂ on GaN, the insulator's conduction edge over the channel's valence edge is 0.53 eV above one group's measured value, and the barrier for holes is 0.34 eV above one group's measured value. Nitrogen moves the valence edge, and this design may miss by another amount.", "percent_of_stacks_with_a_gap": 100.0, "channel_gap_ev": 3.154, "values": {"electron_barrier_ev": 0.073, "hole_barrier_ev": -0.089, "insulator_gap_ev": 3.138, "density_g_cm3": 3.604, "optical_permittivity": 6.176}, "standard_errors_of_sampling": {"electron_barrier_ev": 0.057, "hole_barrier_ev": 0.047, "insulator_gap_ev": 0.074, "density_g_cm3": 0.023, "optical_permittivity": 0.118}, "tests_of_the_structures": {"stacks": {"calculated": 10, "passed": 9, "partly_crystallised": 1}, "cells_of_the_glass": {"calculated": 6, "passed": 6}}, "definitions": "The barrier for holes is the channel's valence edge less the insulator's, and that for electrons is the insulator's conduction edge less the channel's. By our own rule, the glass's valence edge passes over one filled level for every 20 anions, which in oxides usually puts it 0.2 to 0.7 eV under the highest, and with nitrogen can put it further. Its conduction edge passes over up to as many empty levels that are spread over fewer than ten atoms.", "run_times": ["r²SCAN and HSE06 on the channel's crystal in our DFT code (4 atoms): 11 s on 16 vCPUs (Intel Xeon).", "melt and quench of the insulator on the channel with PET-MAD, 10 runs (291 atoms): 751 to 1,972 s each on 16 vCPUs (AMD EPYC, Intel Xeon).", "r²SCAN relaxation of the stack in our DFT code, 10 runs (381 atoms): 341 to 791 s each on 16 vCPUs (AMD EPYC).", "melt, quench and vibrations of the glass with PET-MAD, on its energy's gradient, 6 runs (107 atoms): 3,206 to 3,387 s each on 4 vCPUs (AMD EPYC).", "r²SCAN relaxation of the glass in our DFT code, 6 runs (107 atoms): 161 to 536 s each on 16 vCPUs (AMD EPYC, Intel Xeon).", "levels of the glass in our DFT code, once with HSE06 and twice with dielectric-dependent PBE0, 6 runs (107 atoms): 303 to 820 s each on 16 vCPUs (AMD EPYC, Intel Xeon)."]}